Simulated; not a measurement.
{"formula": "Ba2ThS6", "space_group": "P4_2/nmc", "property": "quasiparticle band gap", "method": {"name": "G₀W₀ from r²SCAN with the DFT code's correction for the incomplete basis and the self-energy's off-diagonal terms, without phonons or spin–orbit coupling, but for the values that name the coupling", "program": "The DFT code, with the basis correction and the off-diagonal terms from", "known_error": "In our tests on 3 compounds of La or Th, G₀W₀ from r²SCAN with the basis correction and the off-diagonal terms missed 3 measured band gaps by 0.4 eV on average (by 7% in the median) and by 0.6 at worst, and was always too wide. Spin–orbit coupling was included in those tests."}, "notes": ["For the gap with spin–orbit coupling, each band edge is moved as the coupling moves it in r²SCAN.", "Excitons absorb light below this gap: by some tens of meV in a covalent semiconductor, by up to several tenths of an eV in an oxide, and by 1 to 4 eV where molecular ions or separate groups, such as NO₂⁻ or VO₄³⁻, hold them.", "Coordinates of k are in the reciprocal axes of the conventional cell."], "values": {"band_gap_eV": 2.92, "gap_type": "indirect, but nearly direct", "valence_top_at": "near k = (0.41, 0, 0.23)", "conduction_bottom_at": "R", "least_direct_gap_eV": 2.97, "least_direct_gap_at": "near k = (0.48, 0, 0.42)", "numerical_error_eV": 0.28, "quasiparticle_weight_at_valence_top": 0.77, "quasiparticle_weight_at_conduction_bottom": 0.79, "gap_between_the_same_states_in_r²SCAN_eV": 1.54, "gap_between_the_same_states_with_bare_exchange_eV": 8.4, "band_gap_with_spin_orbit_eV": 2.92, "least_direct_gap_with_spin_orbit_eV": 2.97}, "measured": ["Measured: band gap 2.46 eV (optical measurement)."], "structure": {"origin_choice": 2, "cell": {"a": 5.499, "c": 16.002}, "sites": [["Ba", "4c", 0.75, 0.25, 0.1132], ["Th", "2a", 0.75, 0.25, 0.75], ["S", "4d", 0.25, 0.25, 0.2233], ["S", "8g", 0.25, 0.5599, 0.4185]], "relaxed_in": "r²SCAN+rVV10", "starting_structure": "a measured one from the Crystallography Open Database"}, "ground_state": {"method": "r²SCAN+rVV10", "program": "dft", "energy_above_hull_meV_per_atom": 0, "band_gap_eV": 1.51, "band_gap_with_spin_orbit_eV": 1.52, "magnetic_order": "none"}, "notes_on_the_results": {"notes": ["G₀W₀ starts from r²SCAN without rVV10, whose gap on this structure is 1.53 eV.", "At their nearest, the two edges' k-points lie 0.15 Å⁻¹ apart.", "On 18 k-points, with the screening and the empty bands cut off at 100 eV, G₀W₀'s gap is an unconverged 2.86 eV between the two states that form the edges with the basis correction, but before the bands mix. Extrapolating the mesh, from 9 and 18 points, changes that by −0.02 eV. The DFT code's own correction for the incomplete basis, taken from two further runs on that finer mesh, one without it and one with it and with the program's own choice of bands and screening cutoff, changes it by +0.09 eV. The self-energy's off-diagonal terms, which let the bands mix, are from one more run on that mesh, with more bands, and change the gap by −0.01 eV. An edge lies between the mesh's points, where the correction is interpolated. The numerical error is about ±0.28 eV, mostly from the basis. The basis's share of that error isn't measured for this crystal, but is taken as 40% of the correction, and at least 0.25 eV. That of the mixing is taken as 2% of the gap.", "r²SCAN can mix the empty f levels of Th with the d levels, which the off-diagonal terms can undo. For Th the effect of those terms is less sure, and may be overstated.", "The weights Z, the gaps between the same states and any remark on the bands' order are for the states before they mix.", "The compact f levels of Th converge very slowly with the basis in GW, so where they form a band edge, the gap rests on the DFT code's correction for that basis, and may be off by a few tenths of an eV.", "Spin–orbit coupling changes r²SCAN's gap by under 0.02 eV.", "The quasiparticle equation is linearised, but for the off-diagonal terms' effect, which is the difference between its roots with and without them. The weights Z are from the runs without the basis correction.", "The DFT code gives the quasiparticle levels and their correction for the basis, and our own scripts extrapolate them in k-points and interpolate them onto a denser mesh of k-points."]}, "run_times": {"this_property": ["G₀W₀@r²SCAN quasiparticle energies with their ground state (18 atoms, 9 k-points, 1,167 bands, 100 eV screening cutoff): 76 s on 4 vCPUs (AMD EPYC).", "G₀W₀@r²SCAN quasiparticle energies with their ground state (18 atoms, 18 k-points, 1,167 bands, 100 eV screening cutoff): 40 s on 16 vCPUs (AMD EPYC).", "r²SCAN+rVV10 single point with band energies, 2 runs (18 atoms, 18 k-points): 13 s (bands at 4 k-points) and 13 s (bands at 3 k-points) on 4 vCPUs (Intel Xeon).", "G₀W₀@r²SCAN quasiparticle energies without the basis correction, with their ground state (18 atoms, 18 k-points, 1,167 bands, 100 eV screening cutoff): 90 s on 4 vCPUs (Intel Xeon).", "G₀W₀@r²SCAN quasiparticle energies with the basis correction, with their ground state (18 atoms, 18 k-points, 654 bands, 100 eV screening cutoff): 73 s on 4 vCPUs (Intel Xeon).", "G₀W₀@r²SCAN quasiparticle energies with the basis correction and off-diagonal terms, with their ground state (18 atoms, 18 k-points, 863 bands, 100 eV screening cutoff): 11 min on 4 vCPUs (Intel Xeon).", "r²SCAN single point, 2 runs (18 atoms): 7 s (18 k-points) and 14 s (100 k-points) on 4 vCPUs (AMD EPYC).", "r²SCAN single point with band energies, 2 runs (18 atoms, 18 k-points, bands at 26 k-points): 8 to 9 s each on 16 vCPUs (AMD EPYC).", "r²SCAN single point with band energies (18 atoms, 18 k-points, bands at 18 k-points): 13 s on 4 vCPUs (AMD EPYC).", "r²SCAN+SOC single point with band energies (18 atoms, 18 k-points, with a search for the band edges over many further k-points): 24 s on 16 vCPUs (Intel Xeon).", "r²SCAN single point with band energies (18 atoms, 18 k-points, bands at 3 k-points): 17 s on 4 vCPUs (Intel Xeon).", "Together these used 88 vCPU-minutes."]}}